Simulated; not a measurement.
{"formula": "CH2N4", "space_group": "P1", "property": "band gap under pressure", "method": {"name": "r²SCAN+rVV10, from cells of slightly less and more volume with the shape and atoms relaxed, at 0 K", "program": "dft", "known_error": "In our tests of r²SCAN on nine mostly stiff crystals without moments, the gap's dE/d ln V was on average 1.0 eV from the measured one and its dE/dP 7 meV per GPa, though a soft crystal's error per GPa can be many times that."}, "notes": ["Its molecules, chains or layers are only weakly bound to one another, so the modulus, and any slope per GPa, is rough.", "The remaining notes are on the crystal's structure and ground state.", "In a crystal of molecules, the gap in r²SCAN+rVV10 was typically 35 to 45% narrower than by G₀W₀ in our tests."], "caution": "Some of these results are doubtful; see the notes after them.", "values": {"gap_slope_with_pressure_meV_per_GPa": null, "gap_slope_with_log_volume_eV": null, "least_direct_gap_slope_with_log_volume_eV": 0.96, "hydrostatic_bulk_modulus_GPa": 14.2}, "structure": {"cell": {"a": 3.505, "b": 4.674, "c": 4.889, "alpha": 107.9, "beta": 107.6, "gamma": 98.49}, "sites": [["C", "1a", 0, 0, 0], ["H", "1a", 0.1217, 0.1305, 0.4937], ["H", "1a", 0.7945, 0.7685, 0.8949], ["N", "1a", 0.1347, 0.1655, 0.8563], ["N", "1a", 0.1579, 0.1718, 0.3014], ["N", "1a", 0.3786, 0.4423, 0.0782], ["N", "1a", 0.3929, 0.4483, 0.3467]], "relaxed_in": "r²SCAN+rVV10", "starting_structure": "a measured one from the Crystallography Open Database"}, "ground_state": {"method": "r²SCAN+rVV10", "program": "dft", "energy_above_hull_meV_per_atom": 330, "band_gap_eV": 5.45, "magnetic_order": "none"}, "notes_on_the_results": {"notes": ["With 2% less and more volume (steps of 0.02 in ln V), and the shape and atoms relaxed, the pressure changes by +0.31 and −0.26 GPa, which is a bulk modulus of 14.2 GPa. Each 1% of volume changes a by 0.54%, b by 0.37% and c by 0.08%, and the angles too.", "The r²SCAN+rVV10 gap changes by −38 meV when squeezed and by +22 meV when stretched. Those make no single slope, as the top of the valence bands moves to another k-point when squeezed. The squeezed side alone gives a dE/d ln V of 1.90 eV and the stretched side 1.09, and neither counts as a result.", "The least direct gap changes by −20 meV when squeezed and by +18 meV when stretched, so its dE/d ln V is 0.96 eV and its dE/dP is −67.2 meV per GPa.", "A slope of under 1 eV in the volume is within the method's error, so even its sign is unsure.", "The remaining notes are on the crystal's structure and ground state.", "Its volume ends 8% smaller than in the measured structure from which it began. The calculation leaves out thermal and zero-point expansion."]}, "run_times": {"this_property": ["r²SCAN+rVV10 relaxation in a fixed cell, 11 runs (7 atoms, 616 k-points): from 5 s (3 steps) to 26 s (7 steps) on 16 vCPUs, summing to 2.5 min.", "r²SCAN+rVV10 single point with band energies, 3 runs (7 atoms, 144 k-points): from 11 s to 14 s (both of those: bands at 190 k-points) on 4 vCPUs (Intel Xeon), summing to 39 s.", "Together these used 43 vCPU-minutes."]}}